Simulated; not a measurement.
{"formula": "ScAsS3", "space_group": "Pnma", "property": "point defect", "of": {"defect": "N on S's site", "site": ["S", "4c", 0.304, 0.25, 0.2062]}, "method": {"name": "r²SCAN+rVV10 supercell at one k-point, searched from several starting structures in PBEsol, corrected for its size, and set against HSE06's band edges", "program": "VASP 6.6.1, with our DFT code for the band edges and the permittivity, and pydefect 0.10.1 for the correction", "known_error": "Twenty-four acceptors' levels were 0.26 eV from measured ones on average, and mostly too deep; formation energies were 0.5 eV off for Schottky and Frenkel pairs, nearly all in halides, and a like calculation of neutral oxygen vacancies was 0.8 eV off."}, "notes": ["N₂ is taken as no richer than at 1000 K and 1 bar, and all else is at 0 K.", "Only the nearest neighbours are listed, so longer bonds may be left out."], "caution": "Some of these results are doubtful; see the notes after them.", "values": {"host_band_gap_eV": 1.59, "stable_charges": [1, -1], "transition_levels": [{"charges": "+1/-1", "above_valence_band_eV": 0.56, "below_conduction_band_eV": 1.03}], "formation_energy_with_fermi_level_at_valence_band_top_eV": {"+1": 2.26, "0": 3.28, "-1": 3.39}, "formation_energy_with_fermi_level_in_mid_gap_eV": 2.59, "growth_for_these_energies": {"favours_the_defect": "most", "chemical_potentials_from_elements_at_0_K_eV": {"N": -1.03, "S": -0.21}, "in_equilibrium_with": ["the phases into which the crystal would decompose, in its place", "N₂ gas at 1000 K and 1 bar", "solid As₂S₃ from the Materials Project", "solid As₄S₄ from the Materials Project"]}}, "structure": {"cell": {"a": 9.532, "b": 3.614, "c": 12.889}, "sites": [["Sc", "4c", 0.1503, 0.25, 0.0364], ["As", "4c", 0.0607, 0.25, 0.639], ["S", "4c", 0.1624, 0.25, 0.478], ["S", "4c", 0.304, 0.25, 0.2062], ["S", "4c", 0.4926, 0.25, 0.6183]], "relaxed_in": "r²SCAN+rVV10", "starting_structure": "a calculated one from the Alexandria database"}, "ground_state": {"method": "r²SCAN+rVV10", "program": "our DFT code", "energy_above_hull_meV_per_atom": 48, "magnetic_order": "none"}, "notes_on_the_results": {"notes": ["Charges from +1 to −1 were calculated, in a supercell of 60 atoms whose images lie 9.5 Å apart. There, at one mean-value k-point, away from Γ, VASP relaxed twelve defect structures with PBEsol, and then, with r²SCAN+rVV10, the best at each charge that the defect held. A relaxation stops, often at its first step in the second functional, once it is predicted to gain under 4 meV more in the first or 8 meV in the second, and that gain is counted. One that runs out of steps may have up to 50 meV left. The size correction (after Kumagai and Oba) uses a static permittivity of 14 to 21 by axis. Of three sites it is on the one that is lowest at a charge of −1, by 0.17 and 0.18 eV in PBEsol. Its other charges were started only there, and on another site its levels may differ.", "Aligned by the mean electrostatic potential, HSE06's valence-band top lies 0.30 eV below r²SCAN+rVV10's, and its conduction-band bottom 0.26 eV above r²SCAN+rVV10's, whose gap is 1.03 eV with the supercell's settings. Unless it is said below, a deep level stays put while those edges move, so its depth changes by that edge's shift.", "The level (+1/−1) takes more than one electron at once (negative U), and there the charge 0 lies 0.45 eV higher.", "At a charge of −1, it has 2 As at 1.86 Å and 1 Sc at 2.17 Å, where S had 2 As at 2.38 Å and 1 Sc at 2.63 Å, and lies 0.6 Å off the site. At a charge of +1, it has 1 S at 1.78 Å, 2 As at 1.98 Å and 1 Sc at 2.37 Å, where S had 2 As at 2.38 Å and 1 Sc at 2.63 Å, and lies 1.5 Å off the site, and 2 As atoms have moved 0.9 to 1.0 Å off their sites.", "These energies put the crystal 48 meV per atom above its competing phases of other formulas, so it is taken as level with them, which narrows the chemical potentials' range or fixes them.", "The remaining notes are on the crystal's structure and ground state.", "At its size, the gap in r²SCAN+rVV10 is typically 20 to 40% too narrow, by our tests, and can be under half the real one."]}, "run_times": {"this_property": ["Our DFT code, r²SCAN single point, 2 runs (20 atoms): 14 s (20 k-points) and 29 s (84 k-points) on 4 vCPUs (AMD EPYC).", "Our DFT code, r²SCAN single point with band energies (20 atoms, 20 k-points, bands at 66 k-points): 11 s on 16 vCPUs (AMD EPYC).", "Our DFT code, r²SCAN single point with band energies, 5 runs (20 atoms): from 13 s (20 k-points, bands at 5 k-points) to 19 s (20 k-points, bands at 14 k-points) on 4 vCPUs (AMD EPYC), summing to 83 s.", "Our DFT code, HSE06 single point with band energies (20 atoms, 48 k-points, bands at 2 k-points): 2.0 min on 32 vCPUs (AMD EPYC).", "Our DFT code, r²SCAN DFPT Γ-point phonons, permittivity and Born charges with their ground state (20 atoms, 60 k-points, further k-points of its own for the field's response): 2.6 min on 16 vCPUs (AMD EPYC).", "pydefect, finite-size charge corrections, 13 runs: 2 to 3 s each on 4 vCPUs, summing to 29 s.", "Its runs, timed or not, include those on the perfect crystal, and any on an element, but not those behind its hull of competing phases."]}}